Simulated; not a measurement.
{"material": "amorphous SiO₂/largely crystalline HfO₂ with an oxide layer of 75% Tb and 25% Ti", "family": "dipole layers between amorphous silica and largely crystalline hafnia", "design": {"dopant": "Ti", "codopant": "Tb", "share": 75}, "added_cations_1e14_per_cm2": {"Tb": 5.44, "Ti": 1.81}, "method": "Learned potentials made this structure. NEP89 quenched the two films, and PET-MAD relaxed them, and then, with every mass set to 25 u, melted the middle of the stack at 5000 K, held it at 3200 K for 4.5 ps, cooled it to 1400 K in 9 ps and then to 100 K, and relaxed it. r²SCAN in our DFT code at 500 eV (PAW, Γ point, dipole correction) then relaxed it for up to 12 steps, towards 0.12 eV/Å. Atoms tagged 0 stayed where the potentials put them, and those tagged 2 moved as one body. The undoped stacks' and crystalline oxides' values were calculated beforehand in our DFT code, with the same PAW files. A threshold shift is the vacuum step of a blank, which is the same stack with a layer of HfO₂, less this stack's. The learned potential is poor for open 4f shells, so it melted Y in place of Tb, and only the DFT relaxation tells the two apart. There Tb is trivalent, with its 4f electrons held in the core, so their levels are left out of the gap.", "check_against_measurements": "This method missed its check: for six elements, differences between mean shifts were 0.32 V off, where 0.25 was allowed and predicting no change gives 0.44. That supports a large change's direction, and not its size. The other quantities are unchecked. No measured shift was compared for Tb. Measured with Ti alone, in other stacks: about +0.25 V for 1 nm of its oxide (Maeng et al., Applied Physics Letters 96, 082905, 2010).", "limits": "There is no silicon channel, gate metal or fixed charge, and the layer was put at the interface by hand. The potentials have no explicit long-range electrostatics. PET-MAD's energies favour large dipoles more than r²SCAN's do, so it probably exaggerates differences between layers. The slab's free faces can set its gap. The melt's height is fixed by an assumed volume for each oxide, which the added thickness mostly repeats.", "note": "This is one small glass. Its step scatters from glass to glass by 0.6 to 1.2 V, depending on the layer, so only the mean of many is a prediction. A state's shares are as our DFT code divides it among the atoms, and another division would give other shares.", "caution": "Some of these results are doubtful; see the notes after them.", "zero_of_the_shifts": "The blank only adds HfO₂ to HfO₂, which should shift nothing, yet its vacuum step lies 0.26 ± 0.05 V from that of the stack with no layer, for an unknown cause. So the zero of these shifts is unsure by about that much, and those from the blank were mostly more negative than the measured ones. This layer's mean shift is negative from the blank and positive from the stack with no layer, so the calculation doesn't show which way it moves a threshold.", "threshold_shift_of_all_cells_V": {"mean": -0.257, "standard_error": 0.068, "cells": 128, "mean_from_the_stack_with_no_layer": 0.008}, "r2SCAN": {"vacuum_step_hafnia_less_silica_eV": -2.307, "slab_gap_eV": 3.824, "highest_filled_state_shares": {"Si": 0.02, "O": 0.96, "Hf": 0.0, "Tb": 0.01, "Ti": 0.01}, "lowest_empty_state_shares": {"Si": 0.0, "O": 0.39, "Hf": 0.61, "Tb": 0.0, "Ti": 0.0}, "threshold_shift_V": 0.224, "largest_force_left_eV_per_angstrom": 0.071, "dopants": {"Tb": {"effective_coordination_number": 5.56, "oxygen_bond_angstrom": 2.268, "share_of_its_oxygens_on_Si": 0.46, "share_of_its_oxygens_on_Hf": 0.57}, "Ti": {"effective_coordination_number": 3.91, "oxygen_bond_angstrom": 1.83, "share_of_its_oxygens_on_Si": 0.67, "share_of_its_oxygens_on_Hf": 0.33}}, "Si_O_Si_bridges": 40, "oxygens_on_one_Si": 17, "O_O_bonds": 0}, "structure_from_the_learned_potentials": {"cell_angstrom": [10.5, 10.5, 29.0], "elements": "Si Si Si O O Si O Si O O O O O Si O Si O Si O O O Si O O Si O O O O O Si Si Si O Si Si O Si O O O O Si O Si O O O O O Si Si O O O Si Si O O O Si O O Si O O O O O O O O Hf O O O Hf O O O O O O O O O O O Hf Hf O O O O Hf O Hf Hf Hf Hf Hf O O O O Hf O Hf O Hf Hf O O O O Hf O O Hf O Hf Hf Hf O O Hf Hf O Hf Hf O O O O Hf O O O O O O O O O O O O O O Tb Tb O O Tb O Ti O Tb O O O Tb Tb Ti O", "tags": "100000100111101010100010000011111100110000011010001111111110111101101000122212212212222111111221112121211212122211211122211221112212212111221221111111111111111111111", "positions_angstrom": [[9.774, 7.286, 12.283], [4.351, 6.326, 8.818], [2.448, 8.462, 7.969], [2.838, 4.144, 6.129], [7.627, 9.33, 5.271], [5.653, 1.527, 7.719], [5.299, 0.606, 8.968], [7.677, 0.293, 5.966], [6.146, 0.677, 6.399], [9.197, 5.8, 12.069], [8.737, 8.37, 13.006], [4.039, 6.431, 10.393], [4.346, 1.168, 13.833], [7.079, 5.138, 6.072], [5.043, 3.619, 12.912], [1.261, 4.443, 6.379], [1.236, 3.206, 10.286], [0.442, 7.311, 6.32], [3.058, 1.355, 9.905], [1.574, 8.473, 6.586], [0.241, 3.421, 5.578], [9.214, 2.897, 5.894], [9.272, 9.634, 15.327], [8.537, 1.519, 5.235], [8.112, 7.9, 5.901], [5.745, 7.101, 8.66], [7.882, 7.853, 7.522], [10.353, 6.924, 7.771], [9.371, 4.206, 9.898], [9.123, 1.662, 15.98], [0.298, 7.277, 9.397], [6.553, 4.218, 13.012], [8.328, 8.512, 14.638], [0.785, 5.882, 10.034], [7.291, 6.694, 8.511], [4.309, 4.074, 6.808], [4.024, 7.783, 13.268], [3.87, 2.604, 13.375], [3.362, 9.729, 8.317], [4.557, 2.524, 7.12], [8.149, 4.062, 5.51], [8.451, 0.153, 7.384], [8.473, 1.536, 8.252], [9.986, 7.993, 10.754], [3.937, 0.058, 9.579], [7.405, 5.312, 7.663], [1.408, 8.42, 9.212], [3.285, 7.091, 7.884], [7.002, 2.208, 8.322], [9.685, 7.836, 5.467], [2.279, 7.625, 13.452], [8.394, 5.089, 10.842], [7.932, 6.396, 9.949], [4.586, 5.238, 15.837], [7.206, 4.226, 11.488], [9.777, 0.62, 14.868], [1.986, 1.938, 10.969], [8.971, 1.105, 9.718], [0.856, 0.737, 15.328], [4.376, 4.826, 8.242], [3.161, 5.012, 15.19], [6.746, 8.725, 14.87], [2.421, 6.129, 14.262], [0.459, 4.353, 9.519], [0.984, 4.418, 7.999], [4.248, 9.556, 10.798], [1.025, 0.744, 11.372], [9.368, 2.627, 7.492], [2.11, 7.875, 11.822], [7.318, 6.586, 5.337], [1.026, 5.926, 5.741], [5.529, 4.662, 5.882], [1.318, 10.166, 19.726], [3.854, 6.439, 21.942], [6.341, 1.192, 23.702], [3.854, 9.938, 21.944], [6.555, 2.951, 19.584], [6.383, 6.439, 21.745], [1.136, 6.435, 21.766], [5.276, 4.726, 20.09], [6.34, 4.69, 23.699], [3.542, 1.185, 23.762], [5.266, 1.13, 20.09], [8.781, 8.186, 23.765], [1.096, 4.685, 23.722], [6.341, 8.195, 23.695], [9.11, 2.932, 21.95], [8.202, 9.939, 18.025], [6.704, 9.912, 19.562], [4.215, 8.214, 18.184], [7.74, 4.801, 19.381], [10.43, 4.604, 20.12], [3.009, 3.471, 14.593], [6.383, 9.946, 21.741], [2.393, 6.436, 23.345], [7.765, 1.169, 19.871], [9.604, 8.412, 18.07], [9.085, 4.477, 17.778], [10.228, 1.183, 22.245], [9.154, 1.194, 18.381], [7.634, 9.937, 23.33], [0.235, 8.266, 19.882], [1.137, 9.937, 21.764], [2.578, 2.806, 17.969], [10.063, 6.297, 18.126], [2.392, 2.934, 23.345], [3.318, 0.723, 16.492], [10.225, 4.683, 22.248], [5.297, 8.241, 20.073], [7.634, 6.436, 23.332], [2.392, 9.936, 23.346], [9.11, 9.934, 21.948], [10.129, 4.366, 16.006], [2.528, 1.276, 19.933], [6.385, 2.935, 21.742], [1.337, 2.989, 19.661], [2.403, 4.67, 19.775], [7.909, 7.942, 19.388], [7.633, 2.933, 23.331], [3.541, 8.186, 23.761], [4.972, 4.688, 22.226], [1.974, 9.645, 16.233], [1.113, 6.241, 19.625], [1.138, 2.93, 21.763], [3.856, 2.937, 21.946], [6.609, 6.418, 19.672], [3.944, 1.226, 18.385], [2.794, 6.887, 18.69], [4.971, 8.19, 22.224], [4.973, 1.188, 22.225], [6.296, 1.588, 15.942], [1.097, 8.187, 23.722], [8.78, 4.683, 23.763], [5.57, 6.624, 17.935], [10.226, 8.186, 22.247], [7.895, 2.715, 17.944], [10.432, 1.204, 20.107], [0.234, 10.279, 17.995], [1.097, 1.188, 23.722], [8.783, 1.182, 23.764], [10.476, 2.868, 18.103], [9.111, 6.435, 21.953], [3.54, 4.687, 23.76], [5.148, 2.875, 18.192], [2.138, 4.988, 16.466], [8.706, 7.196, 15.549], [9.376, 0.849, 13.359], [7.408, 3.24, 14.007], [3.841, 8.59, 16.277], [5.128, 10.364, 15.326], [9.632, 0.027, 11.378], [7.507, 4.653, 16.474], [1.948, 8.858, 14.438], [3.922, 4.775, 18.152], [5.393, 10.032, 18.035], [3.871, 7.912, 11.481], [0.72, 8.125, 16.822], [1.26, 2.82, 16.19], [2.78, 9.655, 18.506], [2.749, 2.575, 12.231], [0.444, 7.136, 13.393], [6.432, 6.39, 15.563], [0.358, 6.345, 15.574], [7.52, 2.776, 15.762], [6.545, 5.701, 13.6]]}, "structure_after_r2SCAN": {"cell_angstrom": [10.5, 10.5, 29.0], "elements": "Si Si Si O O Si O Si O O O O O Si O Si O Si O O O Si O O Si O O O O O Si Si Si O Si Si O Si O O O O Si O Si O O O O O Si Si O O O Si Si O O O Si O O Si O O O O O O O O Hf O O O Hf O O O O O O O O O O O Hf Hf O O O O Hf O Hf Hf Hf Hf Hf O O O O Hf O Hf O Hf Hf O O O O Hf O O Hf O Hf Hf Hf O O Hf Hf O Hf Hf O O O O Hf O O O O O O O O O O O O O O Tb Tb O O Tb O Ti O Tb O O O Tb Tb Ti O", "tags": "100000100111101010100010000011111100110000011010001111111110111101101000122212212212222111111221112121211212122211211122211221112212212111221221111111111111111111111", "positions_angstrom": [[9.713, 7.214, 12.226], [4.351, 6.326, 8.818], [2.448, 8.462, 7.969], [2.838, 4.144, 6.129], [7.627, 9.33, 5.271], [5.653, 1.527, 7.719], [5.31, 0.601, 8.97], [7.677, 0.293, 5.966], [6.146, 0.677, 6.399], [9.131, 5.731, 12.039], [8.693, 8.268, 13.013], [4.034, 6.422, 10.393], [4.302, 1.14, 13.681], [7.079, 5.138, 6.072], [4.982, 3.618, 12.83], [1.261, 4.443, 6.379], [1.145, 3.145, 10.239], [0.442, 7.311, 6.32], [3.037, 1.353, 9.859], [1.574, 8.473, 6.586], [0.241, 3.421, 5.578], [9.214, 2.897, 5.894], [9.243, 9.66, 15.267], [8.537, 1.519, 5.235], [8.112, 7.9, 5.901], [5.745, 7.101, 8.66], [7.882, 7.853, 7.522], [10.353, 6.924, 7.771], [9.323, 4.203, 9.826], [9.098, 1.691, 15.833], [0.299, 7.25, 9.378], [6.484, 4.234, 12.887], [8.292, 8.525, 14.613], [0.759, 5.854, 10.039], [7.291, 6.694, 8.511], [4.309, 4.074, 6.808], [3.974, 7.79, 13.233], [3.819, 2.584, 13.266], [3.362, 9.729, 8.317], [4.557, 2.524, 7.12], [8.149, 4.062, 5.51], [8.451, 0.153, 7.384], [8.473, 1.536, 8.252], [9.943, 7.948, 10.724], [3.938, 0.066, 9.566], [7.405, 5.312, 7.663], [1.399, 8.404, 9.208], [3.285, 7.091, 7.884], [7.002, 2.208, 8.322], [9.685, 7.836, 5.467], [2.228, 7.584, 13.347], [8.342, 5.058, 10.779], [7.92, 6.414, 9.949], [4.527, 5.189, 15.692], [7.116, 4.211, 11.364], [9.723, 0.633, 14.729], [1.936, 1.904, 10.907], [8.985, 1.124, 9.708], [0.811, 0.738, 15.114], [4.376, 4.826, 8.242], [3.111, 4.966, 15.036], [6.71, 8.721, 14.791], [2.394, 6.062, 14.086], [0.417, 4.334, 9.493], [0.984, 4.418, 7.999], [4.261, 9.584, 10.803], [1.025, 0.681, 11.336], [9.368, 2.627, 7.492], [2.098, 7.877, 11.73], [7.318, 6.586, 5.337], [1.026, 5.926, 5.741], [5.529, 4.662, 5.882], [1.194, 10.152, 19.517], [3.779, 6.452, 21.748], [6.266, 1.205, 23.507], [3.779, 9.951, 21.749], [6.483, 2.974, 19.39], [6.309, 6.452, 21.55], [1.062, 6.448, 21.571], [5.192, 4.738, 19.909], [6.266, 4.703, 23.504], [3.467, 1.198, 23.568], [5.177, 1.12, 19.906], [8.706, 8.2, 23.57], [1.021, 4.698, 23.527], [6.266, 8.208, 23.5], [9.036, 2.945, 21.755], [8.111, 9.967, 17.841], [6.622, 9.932, 19.358], [4.13, 8.218, 18.016], [7.65, 4.814, 19.207], [10.335, 4.627, 19.926], [2.958, 3.416, 14.496], [6.308, 9.959, 21.546], [2.318, 6.449, 23.15], [7.671, 1.19, 19.679], [9.48, 8.404, 17.746], [9.032, 4.496, 17.632], [10.154, 1.196, 22.05], [9.073, 1.208, 18.194], [7.559, 9.95, 23.135], [0.137, 8.278, 19.684], [1.063, 9.95, 21.569], [2.507, 2.818, 17.806], [10.014, 6.296, 17.925], [2.318, 2.947, 23.15], [3.242, 0.736, 16.336], [10.151, 4.696, 22.053], [5.228, 8.259, 19.882], [7.559, 6.449, 23.137], [2.318, 9.949, 23.151], [9.036, 9.948, 21.753], [10.042, 4.365, 15.845], [2.418, 1.271, 19.753], [6.311, 2.948, 21.547], [1.262, 3.001, 19.48], [2.302, 4.688, 19.6], [7.83, 7.926, 19.135], [7.559, 2.946, 23.136], [3.466, 8.199, 23.566], [4.897, 4.701, 22.031], [1.906, 9.66, 16.082], [1.019, 6.278, 19.434], [1.063, 2.943, 21.568], [3.782, 2.95, 21.751], [6.53, 6.438, 19.481], [3.846, 1.231, 18.23], [2.719, 6.902, 18.533], [4.896, 8.203, 22.029], [4.899, 1.201, 22.03], [6.26, 1.627, 15.78], [1.022, 8.2, 23.527], [8.705, 4.696, 23.568], [5.471, 6.624, 17.756], [10.152, 8.199, 22.052], [7.83, 2.745, 17.766], [10.334, 1.198, 19.918], [0.158, 10.311, 17.763], [1.023, 1.201, 23.527], [8.709, 1.196, 23.569], [10.398, 2.887, 17.945], [9.036, 6.448, 21.758], [3.465, 4.7, 23.565], [5.077, 2.866, 18.022], [2.076, 4.982, 16.308], [8.68, 7.32, 15.691], [9.252, 0.798, 13.24], [7.386, 3.285, 13.863], [3.772, 8.596, 16.117], [5.089, 10.371, 15.206], [9.621, -0.062, 11.285], [7.444, 4.7, 16.318], [1.83, 8.794, 14.336], [3.841, 4.778, 17.99], [5.32, 10.048, 17.832], [3.87, 7.926, 11.445], [0.728, 8.118, 16.73], [1.166, 2.806, 16.025], [2.71, 9.664, 18.354], [2.682, 2.593, 12.147], [0.419, 7.065, 13.279], [6.323, 6.414, 15.444], [0.369, 6.334, 15.474], [7.48, 2.826, 15.612], [6.468, 5.726, 13.46]]}, "notes_on_the_results": {"known_limit": "Where our DFT code holds a lanthanide's 4f shell in the core, it uses pslibrary's PAW files with an added f projector. That projector was set by agreement with VASP, so a repeat in VASP isn't wholly independent. "}, "run_times": ["melt and quench of 2 cells with the learned potential PET-MAD, 64 runs (165 atoms): 2,053 to 5,616 s each on 4 vCPUs (AMD EPYC, Intel Xeon).", "r²SCAN relaxation in our DFT code, 128 runs (165 atoms): 130 to 933 s each on 16 vCPUs (AMD EPYC, Intel Xeon).", "HSE06 single point in our DFT code, 4 runs (165 atoms): 661 to 766 s each on 16 vCPUs (AMD EPYC)."]}